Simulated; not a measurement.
{"formula": "Cs3WF6", "space_group": "P4/mnc", "property": "relaxed structure and formation energy", "method": {"name": "r²SCAN+U (U = 3 eV on W)", "program": "dft", "known_error": "On oxides and halides with a U in our tests, it missed measured formation enthalpies by 0.03 eV per atom and volumes by 1% on average. Its competing phases and elements may have used any of our builds. Put on one zero, their energies agreed within 0.13 meV per atom in nine of ten, but about one magnetic run in fifty ended in another state."}, "notes": ["A learned potential took the relaxation's first steps, and DFT finished it. No distortion of lower symmetry was looked for, except any that an order of spins or orbitals brings, so the crystal may be unstable against one.", "The values with spin–orbit coupling rest on a further run, with no atom moved and the spins started along c. All the others leave it out.", "The hull is built from a list of measured and predicted phases of these elements, in the same method. Most of those were relaxed by a learned potential and then loosely by DFT, which in a few left the potential's cell as it was.", "The energies of the metals with a U, and of O₂, F₂ and Cl₂, each have a shift that is fitted to measured formation enthalpies.", "In our tests on fluorides of Cr and Co, the method favoured the metal's higher valence by about 0.2 eV per metal atom, which bears on the energy above the hull.", "A label such as Cs1 counts that element's sites, in the structure's order.", "The formation energy is relative to bcc Cs, W's fitted energy and F₂'s fitted energy.", "The formation energy isn't corrected for spin–orbit coupling.", "The gap in r²SCAN+U may be too narrow, but a U on Mo or W can also open a gap in a crystal that is really a metal.", "The magnetic orders were compared without spin–orbit coupling, which is strong on W, and can change which is lowest.", "r²SCAN+U can choose the wrong magnetic order, or give one to a crystal that really has none."], "caution": "Some of these results are doubtful; see the notes after them.", "structure": {"cell": {"a": 6.723, "c": 9.898}, "sites": [["Cs", "2a", 0, 0, 0], ["Cs", "4d", 0, 0.5, 0.25], ["W", "2b", 0, 0, 0.5], ["F", "4e", 0, 0, 0.289], ["F", "8h", 0.2225, 0.363, 0]], "relaxed_in": "r²SCAN+U (U = 3 eV on W)", "before_relaxation": {"source": "a calculated one from the Alexandria database", "space_group": "P4/mnc", "cell": {"a": 6.864, "c": 10.03}, "sites": [["Cs", "2a", 0, 0, 0], ["Cs", "4d", 0, 0.5, 0.25], ["W", "2b", 0, 0, 0.5], ["F", "4e", 0, 0, 0.2872], ["F", "8h", 0.2223, 0.3627, 0]]}}, "values": {"formation_energy_eV_per_atom": -2.866, "energy_above_hull_meV_per_atom": 11, "band_gap_eV": 2.98, "gap_is_direct": false, "least_direct_gap_eV": 3.04, "density_g_per_cm3": 5.17, "volume_Å3_per_atom": 22.37, "magnetic_order": "ferromagnetic", "kind_of_order_is_decided_in_this_method": false, "net_moment_μB_per_formula_unit": 3.0, "band_gap_with_spin_orbit_eV": 2.88, "dimensions_of_bonding": 3, "is_polar": false, "nearest_neighbours_Å": {"W–F": 2.08, "Cs–F": 2.86}, "neighbours": {"Cs1": "6 F at 2.86 Å [CsF₆ octahedron]", "Cs2": "8 F (4 at 3.03 and 4 at 3.38 Å) [4 more F at 3.94 Å]", "W": "6 F (4 at 2.08 and 2 at 2.09 Å) [WF₆ octahedron]", "F1": "1 W at 2.09 Å and 5 Cs (1 at 2.86 and 4 at 3.38 Å)", "F2": "1 W at 2.08 Å and 3 Cs (1 at 2.86 and 2 at 3.03 Å)"}, "lowest_mixture_of_other_formulas": [{"formula": "Cs2WF6", "space_group": "P-3m1", "share_of_atoms": 0.675, "formation_energy_eV_per_atom": -2.988, "structure_is_from": "our own calculations"}, {"formula": "CsF", "space_group": "Fm-3m", "share_of_atoms": 0.3, "formation_energy_eV_per_atom": -2.867, "structure_is_from": "the Materials Project"}, {"formula": "W", "share_of_atoms": 0.025}], "energy_above_that_mixture_meV_per_atom": 11}, "notes_on_the_results": {"notes": ["Another state ties with parallel spins, which are shown by convention.", "The lowest orders that were compared lie within 1 meV per magnetic atom of each other, so in this method the crystal would order only below about 10 K, if at all, unless other pairs of spins couple more strongly.", "Another structure of this formula, one built by analogy with a form of K₃WF₆, in space group Fm-3m, lies 15 meV per atom above the crystal.", "The lowest calculated mixture of competing phases rests on the fitted energy of W, with which that metal's compounds are usually off by 0.1 eV for each of its atoms, and seldom by over 0.3. Alloys and other metal-rich compounds of W are left out in r²SCAN+U, and one of them might lower the mixture.", "The magnetic order is undecided, since the lowest states are too close to rank with confidence.", "The gap depends on the order: in r²SCAN+U and on the same k-points, another state, with opposed spins and no net moment, has a gap that is 0.11 eV wider.", "Occupations of the d shells' natural orbitals, out of 1 for each spin, with U = 3 eV on W: W, majority 0.99 × 3, 0.22, 0.21 and minority 0.19 × 2, 0.09 × 3.", "The band gap is indirect, from R to Γ. Both edges of the gap belong to the majority spin. The least direct gap within one spin lies at Γ."]}, "run_times": {"relaxation_and_ground_state": ["The learned potential PET-MAD, first guess at the structure, which DFT may not use (20 atoms): 15 s on 4 vCPUs (AMD EPYC).", "r²SCAN+U single point, 4 runs (20 atoms, spin-polarised): from 25 s (36 k-points, light settings) to 42 s (32 k-points, light settings) on 4 vCPUs (Intel Xeon), summing to 2.3 min.", "r²SCAN+U single point, 5 runs (spin-polarised): from 7 s (40 atoms, 18 k-points, light settings) to 30 s (40 atoms, 16 k-points, light settings) on 16 vCPUs, summing to 1.7 min.", "r²SCAN+U relaxation (20 atoms, 36 k-points, spin-polarised, 5 steps): 25 s on 16 vCPUs (AMD EPYC).", "r²SCAN+U single point (20 atoms, 36 k-points, light settings): 28 s on 4 vCPUs (Intel Xeon).", "r²SCAN+U single point with band energies, 3 runs (20 atoms, spin-polarised): from 6 s (18 k-points, bands at 14 k-points) to 29 s (96 k-points, bands at 18 k-points) on 16 vCPUs, summing to 47 s.", "r²SCAN+U+SOC single point with band energies, 2 runs (20 atoms, 18 k-points): 38 s (bands at 14 k-points) and 49 s (with a search for the band edges over many further k-points) on 16 vCPUs.", "Together these used 82 vCPU-minutes."]}}